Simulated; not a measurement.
{"formula": "K2U3O8(IO3)4", "space_group": "P-1", "property": "electric field gradients and quadrupole couplings", "method": {"name": "r²SCAN", "program": "dft", "known_error": "In our tests on 74 crystals, 83 quadrupole couplings of various elements lay typically 10% from the measured ones, and within 25% four times in five, though small ones can be far off."}, "notes": ["The gradients are for atoms at rest. Vzz is the tensor's principal value of largest size. A coupling is the size of eQVzz/h, for the isotope's tabulated quadrupole moment Q (Stone, IAEA, INDC(NDS)-0833, 2021). A site's number counts its element's sites in the structure's order. The gradients are calculated with harder PAW data than usual, which can change the gradients at elements other than U by about a tenth.", "Spin–orbit coupling is left out, which can move the gradients at and beside U and I. In our tests it moved some heavy elements' by next to nothing, and Bi's in Bi₂Se₃ by over half.", "The remaining notes are on the crystal's structure and ground state.", "Where empty 5f levels set the gap, that in r²SCAN can be far narrower than a hybrid functional's, and we haven't tested it against measurement.", "With spin–orbit coupling a gap in r²SCAN is usually too narrow, so it needn't be nearer the real one than the gap without."], "values": {"sites": {"K": {"Vzz_1e21_V_per_m2": 0.73, "asymmetry": 0.62, "isotope": "39K", "quadrupole_coupling_size_MHz": 1.07, "highest_NQR_line_MHz": 0.565}, "U1": {"Vzz_1e21_V_per_m2": -92.0, "asymmetry": 0.59, "Vzz_axis": "at 90° to its shortest bond (to O)"}, "U2": {"Vzz_1e21_V_per_m2": 86.6, "asymmetry": 0.13, "Vzz_axis": "towards a neighbouring O"}, "I1": {"Vzz_1e21_V_per_m2": -61.0, "asymmetry": 0.33, "isotope": "127I", "quadrupole_coupling_size_MHz": 1015, "highest_NQR_line_MHz": 298}, "I2": {"Vzz_1e21_V_per_m2": -60.8, "asymmetry": 0.21, "isotope": "127I", "quadrupole_coupling_size_MHz": 1011, "highest_NQR_line_MHz": 301}, "O1": {"Vzz_1e21_V_per_m2": 15.0, "asymmetry": 0.15, "isotope": "17O", "quadrupole_coupling_size_MHz": 9.27, "highest_NQR_line_MHz": 2.77}, "O2": {"Vzz_1e21_V_per_m2": -1.31, "asymmetry": 0.51, "isotope": "17O", "quadrupole_coupling_size_MHz": 0.809, "highest_NQR_line_MHz": 0.232}, "O3": {"Vzz_1e21_V_per_m2": 15.0, "asymmetry": 0.19, "isotope": "17O", "quadrupole_coupling_size_MHz": 9.31, "highest_NQR_line_MHz": 2.77}, "O4": {"Vzz_1e21_V_per_m2": 14.8, "asymmetry": 0.04, "isotope": "17O", "quadrupole_coupling_size_MHz": 9.14, "highest_NQR_line_MHz": 2.74}, "O5": {"Vzz_1e21_V_per_m2": 12.0, "asymmetry": 0.24, "isotope": "17O", "quadrupole_coupling_size_MHz": 7.4, "highest_NQR_line_MHz": 2.19}, "O6": {"Vzz_1e21_V_per_m2": -4.1, "asymmetry": 0.24, "isotope": "17O", "quadrupole_coupling_size_MHz": 2.54, "highest_NQR_line_MHz": 0.753}, "O7": {"Vzz_1e21_V_per_m2": 15.0, "asymmetry": 0.08, "isotope": "17O", "quadrupole_coupling_size_MHz": 9.29, "highest_NQR_line_MHz": 2.78}, "O8": {"Vzz_1e21_V_per_m2": 13.9, "asymmetry": 0.13, "isotope": "17O", "quadrupole_coupling_size_MHz": 8.61, "highest_NQR_line_MHz": 2.58}, "O9": {"Vzz_1e21_V_per_m2": 1.24, "asymmetry": 0.4, "isotope": "17O", "quadrupole_coupling_size_MHz": 0.77, "highest_NQR_line_MHz": 0.224}, "O10": {"Vzz_1e21_V_per_m2": 1.04, "asymmetry": 0.32, "isotope": "17O", "quadrupole_coupling_size_MHz": 0.646, "highest_NQR_line_MHz": 0.19}}}, "structure": {"cell": {"a": 7.058, "b": 7.879, "c": 9.078, "alpha": 92.89, "beta": 105.37, "gamma": 91.31}, "sites": [["K", "2i", 0.25, 0.603, 0.8376], ["U", "1a", 0, 0, 0], ["U", "2i", 0.4503, 0.0843, 0.8074], ["I", "2i", 0.123, 0.797, 0.3786], ["I", "2i", 0.2923, 0.3471, 0.4357], ["O", "2i", 0.0432, 0.2832, 0.4405], ["O", "2i", 0.0472, 0.2149, 0.0816], ["O", "2i", 0.0855, 0.5919, 0.2798], ["O", "2i", 0.1077, 0.1052, 0.7099], ["O", "2i", 0.2267, 0.9044, 0.2361], ["O", "2i", 0.3088, 0.9858, 0.9856], ["O", "2i", 0.347, 0.5283, 0.5719], ["O", "2i", 0.4269, 0.1878, 0.558], ["O", "2i", 0.4282, 0.8692, 0.7246], ["O", "2i", 0.4697, 0.302, 0.8857]], "relaxed_in": "r²SCAN", "starting_structure": "a measured one from the Crystallography Open Database"}, "ground_state": {"method": "r²SCAN", "program": "dft", "energy_above_hull_meV_per_atom": 0, "magnetic_order": "none"}, "run_times": {"this_property": ["r²SCAN single point with electric field gradients (29 atoms, 90 k-points, 800 eV cutoff): 2.8 min on 16 vCPUs (AMD EPYC)."]}}